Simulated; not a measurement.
{"formula": "Ni3Ir2Ga3", "space_group": "Cmmm", "property": "plasma frequency and Fermi velocity", "method": {"name": "r²SCAN", "program": "The DFT code and BoltzTraP2 26.3.1", "known_error": "In our tests on 28 metals, its plasma frequencies missed the measured ones by 13% in the median and were mostly too high, most of all in the magnets Fe and FeSn, at 1.7 and 2.6 times the measured."}, "notes": ["BoltzTraP2 interpolated the bands from 819 irreducible k-points. The sums over the Fermi surface are at 300 K, without spin–orbit coupling. The plasma frequency is Drude's, unscreened. All electrons are taken to have one mean free path λ, which isn't calculated. Correlations that make electrons heavier are left out.", "These are the figures of the magnetic order that is given, and can change much with that order."], "caution": "The crystal's structure or ground state is in some doubt; see the notes after the results.", "values": {"plasma_frequency_eV": 3.72, "rms_fermi_velocity_1e5_m_per_s": 3.75, "resistivity_times_mean_free_path_1e-16_ohm_m2": 14.6, "lowest_plasma_frequency_eV": 3.29, "highest_plasma_frequency_eV": 3.94, "resistivity_times_mean_free_path_along_best_axis_1e-16_ohm_m2": 12.4, "resistivity_times_mean_free_path_along_worst_axis_1e-16_ohm_m2": 19.0, "spin_polarisation_of_current_percent": 25}, "structure": {"cell": {"a": 6.916, "b": 7.591, "c": 3.861}, "sites": [["Ni", "2a", 0, 0, 0], ["Ni", "4e", 0.25, 0.25, 0], ["Ir", "4h", 0.2751, 0, 0.5], ["Ga", "2b", 0.5, 0, 0], ["Ga", "4j", 0, 0.2202, 0.5]], "relaxed_in": "r²SCAN", "starting_structure": "a calculated one, made by putting other elements into a structure from the Materials Project or the Crystallography Open Database and relaxing it with the learned potential PET-OMat"}, "ground_state": {"method": "r²SCAN", "program": "dft", "energy_above_hull_meV_per_atom": 0, "magnetic_order": "ferromagnetic"}, "notes_on_the_results": {"notes": ["The plasma frequency is 3.94 eV along a, 3.89 along b and 3.29 along c, with a root mean square of 3.72.", "The resistivity times λ is 12.4 × 10⁻¹⁶ Ω m² along b, 13.8 along a and 19.0 along c, with a harmonic mean of 14.6.", "The mean plasma frequency is 2.94 eV for the majority spin and 2.28 eV for the minority spin, which add in squares. In these sums the two spins have 0.18 and 0.30 states per eV and atom, with root-mean-square velocities of 4.84 and 2.90 × 10⁵ m/s. With one relaxation time, the current's spin polarisation is 25%, in favour of the majority spin.", "The remaining notes are on the crystal's structure and ground state.", "DFT often gives a metal weak moments that the real one lacks, so this one's may not be real.", "Spin–orbit coupling takes the ground state's largest spin moment from 0.35 to 0.23 μB."]}, "run_times": {"this_property": ["r²SCAN single point with band energies, 6 runs (8 atoms, 1,000 k-points, spin-polarised): from 17 s (bands at 142 k-points) to 28 s (bands at 320 k-points) on 16 vCPUs (AMD EPYC), summing to 2.2 min.", "BoltzTraP2, band interpolation and Boltzmann transport, 3 runs (8 atoms, 12 bands): from 8 s (142 irreducible k-points) to 13 s (819 irreducible k-points) on 4 vCPUs (Intel Xeon), summing to 31 s.", "Together these used 38 vCPU-minutes."]}}